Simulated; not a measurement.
{"formula": "MgFeAl9", "space_group": "P6_3/mmc", "property": "altermagnetism and spin splitting", "method": {"name": "r²SCAN", "program": "dft", "known_error": "Its classing of a given order agreed with a second analysis for all 137 antiferromagnets in our tests, so it is as sure as the calculated order and structure."}, "notes": ["In the calculated order, spins are opposed in all of the Fe–Fe pairs at 5.84 Å and in none at 7.41 Å. The real crystal's pattern can be another.", "The remaining notes are on the crystal's structure and ground state.", "r²SCAN puts the magnetic metals Cr, Fe and Co too low in energy beside many of their compounds, so one that has been made can seem unstable, most of all where that element is among its competing phases.", "r²SCAN can give a metal moments that are too large, or that the real one lacks, and can choose the wrong order."], "values": {"is_altermagnet": false, "largest_spin_moment_within_a_sphere_μB": 0.72}, "structure": {"cell": {"a": 7.409, "c": 7.943}, "sites": [["Mg", "2b", 0, 0, 0.25], ["Fe", "2c", "1/3", "2/3", 0.25], ["Al", "6h", 0.5267, 0.0534, 0.25], ["Al", "12k", 0.2061, 0.4122, 0.0293]], "relaxed_in": "r²SCAN", "starting_structure": "a guess, made by putting other elements into a known structure and scaling its cell"}, "ground_state": {"method": "r²SCAN", "program": "dft", "energy_above_hull_meV_per_atom": 90, "magnetic_order": "antiferromagnetic"}, "notes_on_the_results": {"notes": ["It isn't an altermagnet, since an inversion takes one spin's atoms to the other's, which makes the two spins' bands the same at every k-point. None of the orders that were searched is one."]}}